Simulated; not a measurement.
{"film": "amorphous In–Ga–Zn oxide (In:Ga:Zn = 1:3:6)", "defect": "an added H₂ molecule", "series": "H₂ molecules in amorphous In–Ga–Zn oxide (In:Ga:Zn = 1:3:6), from site to site", "method": "Plane-wave PAW DFT in our DFT code, at the one k-point (¼, ¼, ¼) and at the film's own fixed lattice. r²SCAN found the structures, with the middle of a smooth cutoff at 330 eV in the searches and then at 540 eV. HSE06, DD-PBE0 and HISS are single points at those structures, at 510 eV. DD-PBE0 has 1/ε∞ = 0.288 of exact exchange, by the film's calculated ε∞, and HISS is a double range-separated hybrid. An even number of electrons was relaxed without spin, and then tested for a lower magnetic state in r²SCAN, but in the hybrids only at saddles with a narrow gap. \"HSE06, relaxed\" is no single point, but has each structure converged again in HSE06. At each charge DFT relaxed starting structures about the site, and for a full shell that stayed there a learned potential proposed more. The lowest form at the site was taken, which needn't be the lowest in the cell. Where hops were searched, it then settled, step by step, into any lower minimum that it reaches with its electrons kept, either over less than 0.2 eV or, if that minimum is no hop away, by a way no higher than its lowest hop. Values are for the settled form unless they say otherwise. Only intact H₂ was searched, and a split pair may lie lower. Its turning is treated as a harmonic vibration, which is crude in a wide void. A formation energy has the Fermi level at the conduction edge, counts O from ½O₂ and H from ½H₂ at rest, and has Kumagai and Oba's correction for a charge's images. A level (q/q′) is the Fermi level at which those charges tie. Levels are counted from the same method's conduction edge in the perfect cell, with its atoms at rest, so a negative one is in the gap and a positive one in the band. That edge is at Γ, from a 2×2×2 mesh. Electrons that spread over more than a quarter of the atoms are the band's, and give no value. Atoms' shares and charges, lengths and harmonic wavenumbers are r²SCAN's. A free energy adds the ideal gas and three modes for each atom that comes or goes, and no other change in the film's vibrations or edges. To see whether the glass itself had relaxed, each full shell's form was undone, with any missing O put back in the best of up to 25 holes. A form one hop away wasn't, and may include such a gain. It's the end of one of the lowest few hops, and others may end lower. In, Ga and Zn count as bonded to O within 2.65, 2.35 and 2.5 Å, and to H within 2.45, 2.2 and 2.25. A bond to O is broken or made if it passes that by 0.15 Å on both sides. Coordinates are in Å from the O, the vacant site, the H or the middle of two H.", "film's_making": "The film is modelled by 8 cubic, periodic and stoichiometric cells of 154 atoms, with no surface and no hydrogen of their own. A learned potential cooled each from a melt, at 10 K/ps from 1,900 to 700 K, at no pressure. r²SCAN relaxed the cells to zero pressure, though a cube keeps a shear stress of about 1 GPa, and aged them: it put a vacancy (neutral, and +2) or a proton at each O, or a hydride beside each metal atom, relaxed, undid that and relaxed again, and kept any form that was over 0.04 eV lower with no O–O or metal–metal bond. A wider search can still find lower ones. A sputtered or ALD film isn't made so, and its structure may differ.", "known_errors": "At 34 sites r²SCAN's search was repeated with twice the effort and another seed. Of their 60 forms, 49 kept their energy within 0.05 eV. Seven came out lower, by up to 0.4 eV (about 30% of r²SCAN's gap), and four higher, by up to 0.75. Forms in five compositions were relaxed again in cells eight times as large, in r²SCAN at the lower cutoff and with no new search. Some bare vacancies then gave their electrons to the band, and fell by 0.4 to 1.5 eV (30% of r²SCAN's gap or more), so the small cell can hold forms that a film wouldn't. They were all three neutral ones whose filled level lay within 0.3 eV of the conduction edge, three of 13 from there to 0.7, and seven of nine at +1 within 0.6, but none of 13 deeper forms. With electrons kept at the defect, 39 levels moved by 0.05 eV (root mean square; 4% of that gap), and 81 formation energies by 0.06, but 20 others, in which more than five atoms move over 0.5 Å, by 0.18 (15%). At the same structures, 16 r²SCAN levels differed in VASP by 0.04 eV, and 40 formation energies by 0.07 (root mean squares; 3 and 5% of the gap). From each method's conduction edge, 29 levels lay on average 0.57 eV higher in r²SCAN than in the RPA with G₀W₀'s edge, and 0.40 higher in HSE06 (19 and 14% of G₀W₀'s gap). DD-PBE0's and HISS's differed from the RPA's by 2 and 5% of it (root mean squares), though their gaps are 17% wider.", "lab_check": "We found no measured energy of H₂ in such a film, so that is unchecked. In crystalline ZnO, r²SCAN's harmonic H–H stretch was 1.4% under the one that measured lines imply.", "cell": {"atoms": "In7 Ga21 Zn42 O84", "side_Å": 12.53, "film's_density_g/cm³": 5.44}, "site": "cell 3, site 89, an O that was chosen beside its cell's widest void", "cell's_gap_eV": {"r²SCAN": 1.51, "HSE06": 2.72, "DD-PBE0": 3.8, "HISS": 3.64, "HSE06, relaxed": 2.77}, "charges": [{"charge": "0", "starting_structures": "33, of which 2 went to another place or bonding", "hydrogen_is": "H₂", "hydrogen": [{"nearest_O_Å": 2.595, "other_H_Å": 0.749, "Bader_charge_e": 0.0}, {"nearest_O_Å": 2.471, "other_H_Å": 0.749, "Bader_charge_e": -0.02}], "from_the_chosen_site_Å": 3.0, "film's_change": {"furthest_move": "O by 0.15 Å"}, "atoms_within_3.5_Å_xyz": "H -0.15 0.32 -0.12; H 0.15 -0.32 0.12; Zn 0.83 -1.22 -2.22; O 1.35 -2.45 0.51; O -0.18 2.75 -1.02; O -0.53 1.65 2.47; Zn 0.61 1.79 -2.44; O 0.06 0.18 -3.14; Zn -2.27 1.67 1.56; O 0.69 -1.00 2.99; Ga 0.38 -2.55 2.05; Zn 2.98 -1.45 0.14; O -3.04 -1.34 -0.10; O 2.62 -1.21 -1.71; O -2.90 1.80 -0.28; O -0.28 -2.78 -2.03", "H's_wavenumbers_cm⁻¹": [4282, 476, 331, 286, 262, 136], "formation_energy_eV": {"r²SCAN": -0.04, "HSE06": 0.06, "DD-PBE0": 0.05, "HISS": 0.01, "HSE06, relaxed": 0.06}, "to_add_for_a_free_energy_eV": {"for its H, against 0.05 bar of H₂": {"100 °C": 0.52, "250 °C": 0.71, "400 °C": 0.89}}}], "note_on_the_runs": "A run of rough relaxations has up to four, with the time of all and the steps of the longest.", "run_times": ["rough r²SCAN relaxations of a search, in our DFT code, 11 runs (154 to 156 atoms): 47 to 485 s each on 8 vCPUs (AMD EPYC).", "relaxations with a learned potential, and not DFT (156 atoms): 6 s on one shared H100.", "r²SCAN relaxation and single point, in our DFT code (156 atoms): 173 s on 8 vCPUs (AMD EPYC).", "single points in HSE06, DD-PBE0, HISS, with the search for lower states, in our DFT code, 2 runs (154 to 156 atoms): 36 to 47 s each on one H200.", "HSE06 relaxation and single point, in our DFT code, 2 runs (154 to 156 atoms): 19 to 21 s each on one H200.", "r²SCAN force constants by finite differences, in our DFT code (156 atoms): 394 s on 8 vCPUs (AMD EPYC).", "the molecule H₂ in each method, in our DFT code (2 atoms): 46 s on one H200.", "r²SCAN relaxation and single point, in our DFT code (154 atoms): 11 s on one H200.", "single points in r²SCAN, HSE06, DD-PBE0, HISS, with the search for lower states, in our DFT code (154 atoms): 92 s on one H200.", "single points in HSE06, with the search for lower states, in our DFT code (154 atoms): 34 s on one H200."]}